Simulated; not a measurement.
{"formula": "VO(PO4)", "space_group": "C2/m", "property": "spin–orbit splittings at the band edges", "method": {"name": "r²SCAN with spin–orbit coupling", "program": "dft", "known_error": "In our tests on 11 semiconductors with no atom heavier than tellurium, r²SCAN's split-off energies were typically 5% under the measured ones (in Carrier and Wei, arXiv:cond-mat/0403409), while its gaps are usually too narrow, and its spin splittings have had only one test against measurement (Sakano et al., arXiv:1205.3005)."}, "notes": ["The bands, and so the gap, were made self-consistent with spin–orbit coupling, with no atom moved.", "The crystal has an inversion, which with time reversal keeps every level twofold, so no band's spins are split.", "Coordinates of k are in the reciprocal axes of the conventional cell.", "The remaining notes are on the crystal's structure and ground state.", "In our tests on thirteen oxides of pentavalent V, the gap in r²SCAN was from 13% narrower than the measured one to 30% wider, and more often wider."], "caution": "The crystal's structure or ground state is in some doubt; see the notes after the results.", "structure": {"cell": {"a": 8.678, "b": 6.184, "c": 6.199, "beta": 105.39}, "sites": [["V", "4i", 0.1841, 0, 0.2204], ["P", "4i", 0.2463, 0, 0.752], ["O", "4i", 0.1221, 0, 0.8909], ["O", "4i", 0.1525, 0, 0.5043], ["O", "4i", 0.3693, 0, 0.2746], ["O", "8j", 0.1457, 0.3004, 0.1953]], "relaxed_in": "r²SCAN+rVV10", "starting_structure": "a calculated one from the Materials Project"}, "values": {"r²SCAN_gap_without_the_coupling_eV": 2.05, "r²SCAN_gap_with_the_coupling_eV": 2.05, "valence_top_at": "Γ", "conduction_bottom_at": "zone-boundary point k = (0.5, 0.5, −0.5)", "valence_spin_splitting_meV": 0, "valence_spin_splitting_coefficient_α_eV_Å": 0, "conduction_spin_splitting_meV": 0, "conduction_spin_splitting_coefficient_α_eV_Å": 0}, "ground_state": {"method": "r²SCAN+rVV10", "program": "dft", "energy_above_hull_meV_per_atom": 23, "magnetic_order": "none"}, "notes_on_the_results": {"notes": ["Without the coupling, neither edge is a threefold level that lies clear of the other bands, so no split-off energy is given.", "The remaining notes are on the crystal's structure and ground state.", "The crystal lies 23 meV per atom above another structure of this formula, one from the Materials Project in space group P4/n."]}, "run_times": {"this_property": ["r²SCAN single point, 2 runs (14 atoms): 9 s (60 k-points) and 18 s (245 k-points) on 4 vCPUs (AMD EPYC).", "r²SCAN single point with band energies (14 atoms, 60 k-points, bands at 115 k-points): 9 s on 16 vCPUs (AMD EPYC).", "r²SCAN single point with band energies (14 atoms, 60 k-points, bands at 12 k-points): 9 s on 4 vCPUs (AMD EPYC).", "r²SCAN+SOC single point with band energies (14 atoms, 60 k-points, with a search for the band edges over many further k-points): 14 s on 16 vCPUs (AMD EPYC).", "Together these used 8.5 vCPU-minutes."]}}